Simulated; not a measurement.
{"step": "SiBr2I* → SiBrI* + Br*", "face": "tetragonal WSi₂(112)", "about": "Part of a network of reactions for the thermal atomic layer deposition of WSi2 on itself. The slab was cut from the crystal at rev-vdW-DF2's lattice (a = 3.226, c = 7.858 Å), and is 8.4 Å thick, with its lowest 57% of atoms held and Si outermost. In rev-vdW-DF2 it had the lowest surface energy of 19 endings of 9 low-index faces that aren't polar, each in its smallest cell, at chemical potentials midway between those of the film's equilibria with its two neighbouring solids. In rev-vdW-DF2's tests of this slab with Cl, CO and an adatom, a finer k-mesh than the energies' moved an energy of adsorption by up to 0.005 eV (0.3%), a wider cell (where the site was the same) by 0.04 eV (2.4%), and more held layers by 0.09 eV (5.5%), where the percentages are of those energies' mean size. Its outer atoms shift off their symmetric places, in patterns that lie within 0.02 eV a cell of one another. The film is taken to be this form of the crystal, though it may grow in another, or be amorphous.", "method": "Plane-wave PAW DFT in our DFT code. rev-vdW-DF2 made the structures and vibrations, from starts that learned potentials proposed, and r²SCAN+rVV10, optB88-vdW and RPBE are single points on those structures. optB88-vdW is close kin to rev-vdW-DF2, so their agreement shows little, and RPBE has no dispersion, so it binds large fragments too weakly. A star marks what is adsorbed. Each fragment is alone in its cell on a clean face, where a film that grows is crowded and rough. Energies are electronic, with no zero-point energy unless they say so. The slab is W24Si60, with its lowest 48 atoms held, in a cell of 1.24 nm² by 25 Å, with a dipole correction. Its k-mesh is 2×2 shifted for structures and 3×3 for energies, which are extrapolated from a Gaussian smearing of 0.2 eV. Each energy had a search for lower electronic states. rev-vdW-DF2's also tested for a magnet, and the other methods have spin only where it found one. Wavenumbers are with the slab held still, so by the reduced mass the stretch of a bond to one of its atoms is too low, by up to about half where that atom is much the lighter. Reactants and products are each at their lowest found, and apart, from runs that aren't among those timed here. Atoms count as bonded within 1.22 times the sum of their covalent radii plus 0.1 Å, and hollows of different stacking aren't told apart.", "search": "The learned potential PET-MAD began 18 scans and 40 guesses with the bonds half made, and refined the lowest, which it also tried at 24 other places. Another learned potential climbed from 32 copies of the lowest tops. DFT tried 2 of the lowest paths, and a lower one may exist. Moves between sites and conformers are taken to be faster than the step. One calculator jumped between all these structures, which is the likely cause of any warning on its trajectory's energy.", "known_errors": ["Against 15 barriers of small molecules on Ru, Rh, Ir and NiAl, derived from measurements (three are those of functionals that match molecular beams, one of them RPBE), the mean absolute error was 0.41 eV (46% of the mean size) in rev-vdW-DF2, 0.50 (55%) in r²SCAN+rVV10, 0.35 (39%) in optB88-vdW and 0.16 (18%) in RPBE. On average rev-vdW-DF2 put the 7 from the gas 0.56 eV (77%) too low, the 5 splittings on the surface 0.29 eV (31%) too low and the 3 recombinations 0.28 eV (22%) too high. In rev-vdW-DF2, 29 differences between them of over 0.2 eV (0.87 on average) were 58% off, and 86% had the right sign. So rev-vdW-DF2 missed our pass mark (0.2 eV and 25%, with differences under 50% off and 85% right in sign). RPBE met it. Trends between faces are barely tested. No measured case had a halogen, a precursor or a large ligand, or was on Mo or a silicide.", "A random 162 steps were searched again on PET-MAD alone, about three times as hard and from another seed. In rev-vdW-DF2 its top was over 0.1 eV lower (about 14% of a typical barrier) in 24, and that much higher in 11. Only 10 of the lower ones were converged saddles that lead to the products, and those were at most 0.5 eV lower.", "As a test of the program alone, VASP made r²SCAN+rVV10 single points on the same structures for 1099 steps of smaller fragments without spin. Its barriers differed from our DFT code's by a mean 0.004 eV (0.6% of their mean size), and by at most 0.03."], "outcome": "The top is a saddle that was converged on DFT's forces, with a negative curvature along its mode. DFT relaxations from its two sides gave the structures before and after it. Those could stop at 0.05 eV/Å, so either may be a shelf and no true minimum. The saddle's mode hardly changes the reacting Si–Br distance, so it's mainly another motion, such as a turn, a slide or an approach to the slab.", "top_above_the_reactants_eV": {"rev-vdW-DF2": 0.05, "r²SCAN+rVV10": 0.09, "optB88-vdW": 0.19, "RPBE": 0.39, "range": "0.34 eV, 189% of their mean size (0.14 eV without RPBE)"}, "reaction_energy_eV": {"rev-vdW-DF2": -0.52, "r²SCAN+rVV10": -0.6, "optB88-vdW": -0.44, "RPBE": -0.36, "range": "0.24 eV, 50% of their mean size (0.16 eV without RPBE)", "signs": "agree"}, "rates": {"about": "By transition-state theory, at kT/h over the highest in free energy of the top and the two sides, with no tunnelling, diffusion or count of equivalent paths. Where two fragments meet, a constant is per site, and is to be multiplied by both coverages. The adsorbate's atoms vibrate harmonically on a rigid slab, with imaginary modes and those under 50 cm⁻¹ raised to that, which understates the entropy of what is loosely bound.", "°C": [200, 300, 400], "forward": {"rev-vdW-DF2_zero_point_change_to_the_top_eV": -0.02, "rev-vdW-DF2_prefactor_over_the_top_at_300_°C_per_s": "1.1e+12", "log10_rate_constant_per_s": {"rev-vdW-DF2": [11.7, 11.8, 11.8], "r²SCAN+rVV10": [11.2, 11.4, 11.5], "optB88-vdW": [10.2, 10.5, 10.8], "RPBE": [8.0, 8.7, 9.2], "range": [3.7, 3.1, 2.6], "range_without_RPBE": [1.5, 1.3, 1.0]}}, "backward": {"rev-vdW-DF2_zero_point_change_to_the_top_eV": -0.01, "rev-vdW-DF2_prefactor_over_the_top_at_300_°C_per_s": "9.9e+11", "log10_rate_constant_per_s": {"rev-vdW-DF2": [6.0, 7.0, 7.8], "r²SCAN+rVV10": [4.8, 6.1, 6.9], "optB88-vdW": [5.4, 6.5, 7.4], "RPBE": [4.0, 5.4, 6.4], "range": [2.0, 1.6, 1.4], "range_without_RPBE": [1.2, 0.9, 0.9]}}}, "in_rev-vdW-DF2": {"apart": {"SiBr2I*": "Si to 1 Si", "Br*": "Br to 1 Si", "SiBrI*": "Si to 1 Si and 1 W"}, "along_the_path": {"before": {"eV_against_the_top_on_the_structures_mesh": 0.0, "parting_Si2–Br3_Å": 2.42, "bonded": "Si to 1 Si and 1 W; Br to 1 Si; I to 1 Si"}, "top": {"eV_against_the_top_on_the_structures_mesh": 0.0, "parting_Si2–Br3_Å": 2.46, "bonded": "Si to 1 Si and 1 W; Br to 1 Si; I to 1 Si"}, "after": {"eV_against_the_top_on_the_structures_mesh": -0.48, "parting_Si2–Br3_Å": 3.44, "bonded": "Si to 1 Si and 1 W; Br to 1 Si"}}, "at_the_top": {"bonds_to_the_slab_Å": {"Si2–W(s)": [2.49], "Si2–Si(s)": [2.75], "Br3–Si(s)": [2.57], "I4–Si(s)": [2.99]}, "own_bonds_Å": {"Br1–Si2": 2.27, "Si2–Br3": 2.46, "Si2–I4": 2.6}, "bader_charge_e": -0.4, "bader_charges_e": {"Br1": -0.63, "Si2": 1.1, "Br3": -0.53, "I4": -0.35}, "work_function_eV": {"clean": 4.63, "with_it": 4.6}, "d_band_centre_of_the_bonded_atoms_when_clean_eV": -0.31, "largest_move_of_a_slab_atom_Å": 0.32, "wavenumbers_cm-1": "4i 33 39 61 71 84 97 114 134 264 291 399", "structure_Å": "Br1 0.00 0.00 2.51; Si2 1.72 -0.99 1.40; Br3 3.57 0.20 2.50; I4 1.75 -3.25 2.69; W(s) 1.97 -1.10 -1.08; Si(s) 0.64 -3.04 -0.08; Si(s) 4.06 0.29 -0.02"}}, "run_times": ["a search for a fragment's poses with the learned potential PET-MAD (88 atoms): 491 s on 16 vCPUs (AMD EPYC).", "a search for a step's saddles with the learned potential PET-MAD (88 atoms): 1,638 s on 16 vCPUs (Intel Xeon).", "rev-vdW-DF2 search for a saddle and its ends in our DFT code, with the learned potential PET-MAD choosing the steps, 2 runs (88 atoms): 322 to 446 s each on 16 vCPUs (AMD EPYC).", "rev-vdW-DF2 relaxation of a slab in our DFT code (84 atoms): 26 s on 16 vCPUs (AMD EPYC).", "rev-vdW-DF2 single point on a slab in our DFT code, with a search for lower electronic states, 3 runs (84 to 88 atoms): 16 to 331 s each on 16 vCPUs (AMD EPYC, Intel Xeon).", "r²SCAN+rVV10 single point on a slab in our DFT code, with a search for lower electronic states, 2 runs (84 to 88 atoms): 82 to 121 s each on 16 vCPUs (AMD EPYC).", "optB88-vdW single point on a slab in our DFT code, with a search for lower electronic states, 2 runs (84 to 88 atoms): 29 to 125 s each on 16 vCPUs (AMD EPYC, Intel Xeon).", "RPBE single point on a slab in our DFT code, with a search for lower electronic states, 2 runs (84 to 88 atoms): 19 to 31 s each on 16 vCPUs (AMD EPYC).", "searches for saddles and their ends with a learned potential, and not DFT (88 atoms): 12 s on one shared H100.", "rev-vdW-DF2 force constants of an adsorbate by finite differences in our DFT code (88 atoms): 289 s on 16 vCPUs (AMD EPYC)."]}